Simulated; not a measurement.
{"formula": "Zn3TeSe2", "space_group": "Cc", "property": "point defect", "of": {"defect": "Te vacancy"}, "method": {"name": "r²SCAN+rVV10 supercell at one k-point, searched from several starting structures in PBEsol, corrected for its size, and set against HSE06's band edges", "program": "VASP 6.6.1, with our DFT code for the band edges and the permittivity, and pydefect 0.10.1 for the correction", "known_error": "Seven anion vacancies' levels were 0.6 eV from measured ones on average; formation energies were 0.5 eV off for Schottky and Frenkel pairs, nearly all in halides, and a like calculation of neutral oxygen vacancies was 0.8 eV off."}, "notes": ["Charges from +2 to 0 were calculated, in a supercell of 48 atoms whose images lie 10.8 Å apart. There, at one mean-value k-point, away from Γ, VASP relaxed seven defect structures with PBEsol, and then, with r²SCAN+rVV10, the best at each charge that the defect held. A relaxation stops, often at its first step in the second functional, once it is predicted to gain under 4 meV more in the first or 8 meV in the second, and that gain is counted. One that runs out of steps may have up to 50 meV left. The size correction (after Kumagai and Oba) uses a static permittivity of 9.8.", "The remaining notes are on the crystal's structure and ground state.", "The gap in r²SCAN+rVV10 is typically 20 to 30% too narrow, by our tests.", "With spin–orbit coupling a gap in r²SCAN+rVV10 is usually too narrow, so it needn't be nearer the real one than the gap without."], "caution": "Some of these results are doubtful; see the notes after them.", "structure": {"cell": {"a": 7.088, "b": 12.278, "c": 7.086, "beta": 109.43}, "sites": [["Zn", "4a", 0, 0.0824, 0], ["Zn", "4a", 0.0215, 0.2409, 0.5016], ["Zn", "4a", 0.0264, 0.4066, 0.0202], ["Te", "4a", 0.3911, 0.0853, 0.1315], ["Se", "4a", 0.39, 0.2541, 0.6326], ["Se", "4a", 0.3912, 0.4172, 0.1319]], "relaxed_in": "r²SCAN+rVV10", "starting_structure": "a calculated one from the Alexandria database"}, "values": {"host_band_gap_eV": 2.27, "stable_charges": null, "transition_levels": [{"charges": "+2/0", "above_valence_band_eV": 1.03, "below_conduction_band_eV": 1.24}], "formation_energy_with_fermi_level_at_valence_band_top_eV": {"+2": 0.33, "+1": 1.81, "0": 2.38}, "formation_energy_with_fermi_level_in_mid_gap_eV": 2.38, "growth_for_these_energies": {"favours_the_defect": "most", "chemical_potentials_from_elements_at_0_K_eV": {"Te": -1.07}, "in_equilibrium_with": ["the phases into which the crystal would decompose, in its place", "elemental Zn", "solid ZnTe from the Materials Project"]}, "opposite_growth": {"chemical_potentials_from_elements_at_0_K_eV": {"Te": 0.0}, "in_equilibrium_with": ["the phases into which the crystal would decompose, in its place", "elemental Te"], "adds_to_formation_energy_eV": 1.07}, "capture_of_a_carrier": {"charge_before": 1, "captures": "hole", "zero_phonon_line_eV": 1.49, "relaxation_energy_eV": 1.17, "mean_phonon_energy_meV": 13, "huang_rhys_factor": 90.0, "classical_barrier_to_nonradiative_capture_eV": 0.02, "emission_peak_if_radiative_eV": null, "emission_width_at_300_K_eV": null}}, "ground_state": {"method": "r²SCAN+rVV10", "program": "our DFT code", "energy_above_hull_meV_per_atom": 14, "magnetic_order": "none"}, "notes_on_the_results": {"notes": ["Aligned by the mean electrostatic potential, HSE06's valence-band top lies 0.29 eV below r²SCAN+rVV10's, and its conduction-band bottom 0.25 eV above r²SCAN+rVV10's, whose gap is 1.73 eV with the supercell's settings. These values leave out spin–orbit coupling, which narrows the ground state's gap by 0.16 eV. Unless it is said below, a deep level stays put while those edges move, so its depth changes by that edge's shift.", "The level (+2/0) takes more than one electron at once (negative U), and there the charge +1 lies 0.46 eV higher.", "At a charge of +2, its 4 nearest Zn (at first 2.61 Å away) move about 0.5 Å outwards. At a charge of 0, its 4 nearest Zn (at first 2.61 Å away) move by up to 0.5 Å outwards and 0.8 Å inwards.", "These energies put the crystal 14 meV per atom above its competing phases of other formulas, which is within the functional's error, so it is taken as level with them, which narrows the chemical potentials' range or fixes them.", "At a charge of +1 the defect can capture a hole from the valence-band top, which frees 1.49 eV. The atoms then move, by 8.9 amu^½ Å in mass-weighted distance, and give 1.17 eV to phonons, so the emission peaks at 0.32 eV. Of that relaxation, 0.11 eV is the correction for the cell's size, mostly for the ions' polarisation beyond it. The motion and its forces are only those within the cell. By the forces that set off that motion, the phonons' mean energy is 13 meV, and so the Huang–Rhys factor is 90. That makes the band 0.29 eV wide at half its height in the cold, and 0.58 eV at 300 K. The two states' parabolas cross 0.02 eV up, which is the classical barrier to capture without light. Any error in HSE06's gap passes into these energies. This capture is at the level (+2/+1), 1.49 eV above the valence-band top and 0.78 eV below the conduction-band bottom. That isn't among the levels above, since the state at a charge of +1 misses being stable by 0.46 eV where it comes nearest. In that state, with one unpaired electron and 46% of the atoms' spin on two Zn, its 4 nearest Zn (at first 2.61 Å away) move by up to 0.5 Å outwards and 0.3 Å inwards. Stiff modes rule the phonons' mean energy, so the Huang–Rhys factor is a lower bound. By these energies so much of what the capture frees goes to phonons that it would hardly give light, so its peak and width are only for information. In our tests in GaN, this method's emission peaks were 0.15 to 0.9 eV too low.", "No run was made at a negative charge, since the search stops where PBEsol shows no level of the defect's own for more electrons, so such a state isn't ruled out.", "A separate search, for the crystal's doping limits, found this defect lower, with a formation energy at the valence-band top of 4.42 eV at a charge of −1, 5.99 eV at −2 and 8.97 eV at −3. So which charges are stable isn't settled, nor is any level or energy that this undercuts.", "These numbers aren't settled, and are only for information. The charges that came out stable are +2 and 0."]}, "run_times": {"this_property": ["Our DFT code, r²SCAN single point (12 atoms, 36 k-points): 19 s on 4 vCPUs (Intel Xeon Platinum 8259CL).", "Our DFT code, r²SCAN single point (12 atoms, 135 k-points): 13 s on 16 vCPUs (Intel Xeon).", "Our DFT code, r²SCAN single point with band energies (12 atoms, 36 k-points, bands at 64 k-points): 9 s on 16 vCPUs (AMD EPYC).", "Our DFT code, r²SCAN single point with band energies, 2 runs (12 atoms): 10 s (36 k-points, bands at 5 k-points) and 36 s (4×4×4 k-mesh, bands at 4 k-points) on 4 vCPUs.", "Our DFT code, HSE06 single point (12 atoms, 36 k-points): 76 s on 16 vCPUs (AMD EPYC).", "Our DFT code, r²SCAN DFPT Γ-point phonons, permittivity and Born charges with their ground state (12 atoms, 60 k-points, 6×6×6 k-mesh for the density and further k-points of its own for the field's response): 10 s on one H100 GPU.", "pydefect, finite-size charge corrections, 12 runs: 2 to 3 s each on 4 vCPUs (AMD EPYC), summing to 26 s.", "Its runs, timed or not, include those on the perfect crystal, and any on an element, but not those behind its hull of competing phases."]}}